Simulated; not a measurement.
{"material": "amorphous Ta₀.₈Zr₀.₂O₂.₄ on Ga₂AsP", "family": "amorphous insulators on silicon, germanium and other cubic channels", "design": {"channel": "Ga2AsP", "host": "Ta", "guest": "Zr", "share": 0.2, "nitrogen": 0}, "what": "one periodic stack of amorphous Ta₀.₈Zr₀.₂O₂.₄ and Ga₂AsP(001), with two interfaces", "formula": "Ga48Ta28Zr7As20O96P20", "method": "A stack is periodic, with two abrupt interfaces on Ga₂AsP(001), and has no native oxide, interlayer, hydrogen or fixed charge. Both of the channel's faces end in Ga. The insulator has just enough extra anions to take the electrons of the faces' cut bonds. The channel is an unstrained, ordered cell of eight atoms, and not a random alloy. The insulator was melted and quenched between the faces by the learned potential PET-MAD, with every mass set to 25 u, under restraints that keep the channel whole, its back bonds free of anions, the anions apart and the film unpolarised. Then r²SCAN relaxed it for up to about eight steps at one k-point, with the channel's inner planes held, and lined up the two sides by the potentials at their atoms. The insulator's edges are medians over 6 cells of the glass alone, which PET-MAD quenched and r²SCAN relaxed. They are from PBE0 with 1/ε∞ of exact exchange, in one snapshot of PET-MAD's zero-point and 300 K vibrations. The channel's edges are HSE06's at r²SCAN's lattice, with the valence edge raised as spin–orbit coupling raises r²SCAN's. The code is our DFT code, but for the channel's lattice and spin–orbit shift and the glass's ε∞, which are VASP's.", "check_against_measurements": {"summary": "This method failed its check, against internal photoemission from one group on 12 channels and photoemission from seven groups on silicon. Between channels, a change in the insulator's conduction edge over the channel's valence edge was 0.68 eV off (root mean square), where 0.5 was allowed and predicting no change gives 0.70. A change of insulator was 0.69 eV off for electrons, against 0.64, and 0.87 for holes, against 0.92. Without silica, both were about twice as far off as predicting no change. Against internal photoemission, the conduction edges of insulators other than silica lay 0.5 eV too low on silicon, on average, and 0.5 eV too high on germanium. Barriers for holes were 0.7 eV too high on average, and Al₂O₃'s and HfO₂'s on silicon 0.9 to 2.3 eV too high. Nine of the alloy channels weren't compared, SiGe among them. The channel's gap, which the barrier for electrons subtracts, is unchecked, as are the density, the permittivity and the bonds.", "properties": {}}, "caveats": ["The potential feels no long-range field, and it sets where the ions near the interface end up, and so the interface's dipole. Melting eight pairs again in r²SCAN moved their mean barriers by up to 0.7 eV, and the standard errors leave that out.", "A stack has a gap if r²SCAN gives it over 0.3 eV at its one k-point. The others are averaged in, and the mean is unsound if they are the majority.", "By our own rule, a cell is partly crystallised if its cations' strongest Bragg peak is over half a perfect crystal's. Glassy ones have 0.15 to 0.4 of it, and some lie between.", "The hybrid's gaps of these glasses can miss those of real films by about 2 eV either way. Silica's is 9.9 eV against a measured 8.9 (Afanas'ev and Stesmans, 2000)."], "this_stack": {"electron_barrier_ev": 0.774, "hole_barrier_ev": 2.974, "r2scan_gap_at_one_k_point_ev": 1.952}, "mean_of_all_stacks": {"electron_barrier_ev": 0.809, "hole_barrier_ev": 2.939, "percent_with_a_gap": 100.0}, "partly_crystallised": false, "strongest_bragg_peak_of_the_cations": 0.31, "mean_atom_of_the_channel_faces": {"bonds_to_insulator_anions": 2.062, "bonds_to_insulator_cations": 0.062, "bonds_along_the_face": 0.0, "share_with_under_four_bonds": 0.0}, "largest_force_left_ev_angstrom": 0.523, "quench_ps": 13.8, "structure_from_learned_potential": {"lattice_angstrom": [[11.115, 0.0, 0.0], [0.0, 11.115, 0.0], [0.0, 0.0, 31.809]], "sites_fractional": [["Ga", 0.0505, 0.0285, 0.4351], ["Ga", 0.2406, 0.2473, 0.4271], ["Ga", 0.0145, 0.5074, 0.4319], ["Ga", 0.2204, 0.7142, 0.4425], ["Ga", 0.5111, 0.0248, 0.4367], ["Ga", 0.726, 0.2341, 0.4413], ["Ga", 0.4498, 0.4672, 0.4463], ["Ga", 0.7521, 0.7482, 0.4384], ["P", 0.119, 0.3761, 0.3874], ["As", 0.3826, 0.1301, 0.3885], ["P", 0.1311, 0.8682, 0.3945], ["As", 0.3712, 0.6196, 0.3977], ["P", 0.6134, 0.3755, 0.4007], ["As", 0.8759, 0.1246, 0.398], ["P", 0.625, 0.8784, 0.3977], ["As", 0.8844, 0.6394, 0.3916], ["Ga", 0.9964, 0.2462, 0.3491], ["Ga", 0.2487, 0.9963, 0.3498], ["Ga", 0.0094, 0.7583, 0.3478], ["Ga", 0.2462, 0.5023, 0.3489], ["Ga", 0.511, 0.2569, 0.3487], ["Ga", 0.7472, 0.0007, 0.352], ["Ga", 0.5045, 0.7505, 0.3525], ["Ga", 0.7456, 0.5025, 0.3534], ["P", 0.125, 0.125, 0.3058], ["As", 0.375, 0.375, 0.3058], ["P", 0.125, 0.625, 0.3058], ["As", 0.375, 0.875, 0.3058], ["P", 0.625, 0.125, 0.3058], ["As", 0.875, 0.375, 0.3058], ["P", 0.625, 0.625, 0.3058], ["As", 0.875, 0.875, 0.3058], ["Ga", 0.0044, 0.0, 0.2621], ["Ga", 0.2456, 0.25, 0.2621], ["Ga", 0.0044, 0.5, 0.2621], ["Ga", 0.2456, 0.75, 0.2621], ["Ga", 0.5044, 0.0, 0.2621], ["Ga", 0.7456, 0.25, 0.2621], ["Ga", 0.5044, 0.5, 0.2621], ["Ga", 0.7456, 0.75, 0.2621], ["P", 0.125, 0.375, 0.2184], ["As", 0.375, 0.125, 0.2184], ["P", 0.125, 0.875, 0.2184], ["As", 0.375, 0.625, 0.2184], ["P", 0.625, 0.375, 0.2184], ["As", 0.875, 0.125, 0.2184], ["P", 0.625, 0.875, 0.2184], ["As", 0.875, 0.625, 0.2184], ["Ga", 0.0044, 0.25, 0.1747], ["Ga", 0.2456, 0.0, 0.1747], ["Ga", 0.0044, 0.75, 0.1747], ["Ga", 0.2456, 0.5, 0.1747], ["Ga", 0.5044, 0.25, 0.1747], ["Ga", 0.7456, 0.0, 0.1747], ["Ga", 0.5044, 0.75, 0.1747], ["Ga", 0.7456, 0.5, 0.1747], ["P", 0.125, 0.125, 0.131], ["As", 0.375, 0.375, 0.131], ["P", 0.125, 0.625, 0.131], ["As", 0.375, 0.875, 0.131], ["P", 0.625, 0.125, 0.131], ["As", 0.875, 0.375, 0.131], ["P", 0.625, 0.625, 0.131], ["As", 0.875, 0.875, 0.131], ["Ga", 0.0119, 0.999, 0.0854], ["Ga", 0.2514, 0.243, 0.088], ["Ga", 0.0035, 0.5055, 0.0888], ["Ga", 0.2443, 0.7505, 0.0873], ["Ga", 0.5062, 0.9994, 0.0871], ["Ga", 0.7499, 0.2463, 0.0851], ["Ga", 0.5101, 0.496, 0.0844], ["Ga", 0.7487, 0.7425, 0.0899], ["P", 0.1253, 0.3739, 0.0498], ["As", 0.3833, 0.125, 0.0407], ["P", 0.134, 0.8747, 0.0387], ["As", 0.3852, 0.64, 0.0452], ["P", 0.6333, 0.3642, 0.0368], ["As", 0.8872, 0.1244, 0.0414], ["P", 0.6326, 0.8666, 0.0486], ["As", 0.8743, 0.6265, 0.0441], ["Ga", 0.9926, 0.2828, 0.0016], ["Ga", 0.2869, 0.9769, 0.9956], ["Ga", 0.9789, 0.7724, 0.0003], ["Ga", 0.2691, 0.4803, 0.015], ["Ga", 0.5424, 0.2048, 0.9932], ["Ga", 0.7629, 0.9773, 0.0054], ["Ga", 0.5087, 0.7765, 0.9958], ["Ga", 0.7801, 0.4779, 0.9971], ["O", 0.3284, 0.0013, 0.5652], ["O", 0.1031, 0.5956, 0.7363], ["O", 0.3558, 0.0667, 0.7928], ["O", 0.245, 0.269, 0.5352], ["O", 0.0448, 0.1843, 0.8643], ["Zr", 0.5511, 0.9879, 0.9259], ["O", 0.7099, 0.4112, 0.7097], ["O", 0.5262, 0.85, 0.7224], ["O", 0.2612, 0.8065, 0.4871], ["O", 0.8741, 0.8812, 0.9713], ["Ta", 0.3883, 0.8773, 0.5153], ["O", 0.8352, 0.7994, 0.6306], ["O", 0.9768, 0.9397, 0.8543], ["O", 0.4151, 0.2862, 0.8218], ["O", 0.795, 0.8365, 0.7348], ["O", 0.1731, 0.4845, 0.5633], ["O", 0.1069, 0.2543, 0.9602], ["O", 0.2295, 0.0291, 0.9448], ["O", 0.0394, 0.7681, 0.6893], ["Ta", 0.9016, 0.9049, 0.5215], ["O", 0.6399, 0.0644, 0.9801], ["O", 0.127, 0.2175, 0.6814], ["Ta", 0.4358, 0.961, 0.8264], ["Ta", 0.6024, 0.494, 0.6746], ["O", 0.1407, 0.969, 0.8026], ["O", 0.4898, 0.798, 0.7995], ["O", 0.3107, 0.6152, 0.8948], ["O", 0.632, 0.7153, 0.5654], ["Ta", 0.8025, 0.3075, 0.6129], ["Ta", 0.1719, 0.6412, 0.6784], ["O", 0.9345, 0.5583, 0.5485], ["O", 0.4035, 0.0101, 0.4799], ["O", 0.0162, 0.9507, 0.4849], ["O", 0.8602, 0.2097, 0.6557], ["O", 0.8175, 0.7639, 0.8964], ["Zr", 0.2993, 0.2474, 0.7764], ["O", 0.7364, 0.0013, 0.9033], ["O", 0.7589, 0.273, 0.4974], ["O", 0.6788, 0.4171, 0.6272], ["O", 0.2987, 0.8464, 0.8422], ["O", 0.5828, 0.6193, 0.8743], ["Ta", 0.1377, 0.1462, 0.9191], ["O", 0.51, 0.7785, 0.4974], ["O", 0.7046, 0.1955, 0.5837], ["O", 0.2708, 0.2328, 0.8911], ["O", 0.5956, 0.0064, 0.8125], ["O", 0.812, 0.7933, 0.4911], ["Zr", 0.6495, 0.7982, 0.6205], ["Ta", 0.8827, 0.93, 0.907], ["O", 0.3975, 0.4071, 0.9841], ["O", 0.5046, 0.6362, 0.9557], ["O", 0.4957, 0.215, 0.543], ["O", 0.5702, 0.9823, 0.5449], ["O", 0.1663, 0.9074, 0.6268], ["Zr", 0.9348, 0.7189, 0.7416], ["O", 0.685, 0.9554, 0.6637], ["O", 0.9682, 0.0018, 0.6647], ["O", 0.7078, 0.4983, 0.5303], ["Ta", 0.8468, 0.4156, 0.5145], ["O", 0.1039, 0.7668, 0.8897], ["O", 0.143, 0.5707, 0.4675], ["Zr", 0.2964, 0.3216, 0.6773], ["Ta", 0.0177, 0.0821, 0.808], ["O", 0.6249, 0.115, 0.4671], ["Ta", 0.1198, 0.8186, 0.8325], ["O", 0.9808, 0.8709, 0.5722], ["O", 0.8884, 0.3774, 0.9753], ["O", 0.5673, 0.5925, 0.7298], ["O", 0.4962, 0.1796, 0.9373], ["Ta", 0.4475, 0.2425, 0.8782], ["O", 0.6185, 0.6532, 0.6535], ["O", 0.4224, 0.9029, 0.9712], ["O", 0.4813, 0.8813, 0.6284], ["Ta", 0.5951, 0.6267, 0.514], ["O", 0.3425, 0.7664, 0.564], ["Ta", 0.238, 0.5496, 0.7743], ["Ta", 0.0275, 0.5265, 0.5938], ["O", 0.1851, 0.4847, 0.6608], ["O", 0.1779, 0.6633, 0.8151], ["O", 0.1217, 0.2164, 0.793], ["O", 0.8989, 0.3238, 0.5639], ["O", 0.6123, 0.2093, 0.857], ["O", 0.4355, 0.0589, 0.8765], ["O", 0.7044, 0.313, 0.7858], ["Ta", 0.9815, 0.156, 0.6953], ["O", 0.8754, 0.4633, 0.4595], ["O", 0.0317, 0.6662, 0.9595], ["O", 0.4632, 0.5251, 0.5018], ["O", 0.9916, 0.0475, 0.9279], ["O", 0.8483, 0.5686, 0.7514], ["O", 0.929, 0.2992, 0.7278], ["Ta", 0.9945, 0.8591, 0.6343], ["O", 0.6567, 0.6283, 0.4599], ["O", 0.9775, 0.0726, 0.7495], ["O", 0.2322, 0.5362, 0.9593], ["O", 0.9922, 0.7773, 0.7944], ["Ta", 0.3495, 0.174, 0.5658], ["O", 0.9325, 0.4392, 0.6303], ["Ta", 0.8242, 0.3993, 0.7558], ["O", 0.6901, 0.0922, 0.746], ["Ta", 0.6727, 0.942, 0.7194], ["O", 0.4509, 0.4276, 0.671], ["O", 0.4706, 0.4042, 0.9004], ["O", 0.8453, 0.115, 0.82], ["Ta", 0.3238, 0.8507, 0.6125], ["O", 0.6329, 0.823, 0.9529], ["O", 0.7371, 0.5714, 0.9508], ["Ta", 0.13, 0.6154, 0.9167], ["Zr", 0.4313, 0.6992, 0.8534], ["O", 0.3365, 0.2316, 0.6197], ["O", 0.3105, 0.3708, 0.4628], ["O", 0.1456, 0.1451, 0.4546], ["Ta", 0.1901, 0.4202, 0.508], ["O", 0.0426, 0.3672, 0.4998], ["O", 0.299, 0.7165, 0.6495], ["O", 0.0686, 0.6692, 0.6232], ["O", 0.3553, 0.2075, 0.719], ["Ta", 0.4649, 0.7067, 0.7478], ["Ta", 0.6467, 0.1191, 0.5318], ["Ta", 0.6895, 0.1524, 0.8069], ["O", 0.9285, 0.3964, 0.8077], ["O", 0.3084, 0.6705, 0.7265], ["Ta", 0.6775, 0.6905, 0.9176], ["O", 0.2757, 0.4114, 0.7386], ["Ta", 0.4039, 0.5121, 0.938], ["Zr", 0.0642, 0.3574, 0.8414], ["O", 0.2108, 0.424, 0.8142], ["O", 0.51, 0.8474, 0.8807], ["O", 0.062, 0.4895, 0.8879], ["O", 0.3997, 0.5949, 0.7956], ["O", 0.8059, 0.0369, 0.5297]]}, "structure_after_r2scan": {"lattice_angstrom": [[11.115, 0.0, 0.0], [0.0, 11.115, 0.0], [0.0, 0.0, 31.809]], "sites_fractional": [["Ga", 0.0516, 0.0218, 0.4338], ["Ga", 0.238, 0.2451, 0.4256], ["Ga", 0.0155, 0.5085, 0.4302], ["Ga", 0.2147, 0.7071, 0.4363], ["Ga", 0.5126, 0.0218, 0.4406], ["Ga", 0.7276, 0.2271, 0.4416], ["Ga", 0.4491, 0.4594, 0.4441], ["Ga", 0.7508, 0.7511, 0.4375], ["P", 0.1169, 0.3738, 0.3863], ["As", 0.3847, 0.1257, 0.3905], ["P", 0.1296, 0.8658, 0.3912], ["As", 0.3744, 0.6158, 0.3962], ["P", 0.6146, 0.3704, 0.4009], ["As", 0.8761, 0.12, 0.3982], ["P", 0.6228, 0.8793, 0.3977], ["As", 0.8831, 0.6406, 0.3908], ["Ga", 0.9942, 0.2432, 0.3486], ["Ga", 0.2497, 0.9971, 0.3494], ["Ga", 0.0077, 0.7565, 0.3461], ["Ga", 0.2457, 0.5009, 0.3483], ["Ga", 0.5099, 0.2537, 0.349], ["Ga", 0.7459, 0.9999, 0.3516], ["Ga", 0.5044, 0.7502, 0.352], ["Ga", 0.7448, 0.5011, 0.3533], ["P", 0.125, 0.125, 0.3058], ["As", 0.375, 0.375, 0.3058], ["P", 0.125, 0.625, 0.3058], ["As", 0.375, 0.875, 0.3058], ["P", 0.625, 0.125, 0.3058], ["As", 0.875, 0.375, 0.3058], ["P", 0.625, 0.625, 0.3058], ["As", 0.875, 0.875, 0.3058], ["Ga", 0.0044, 0.0, 0.2621], ["Ga", 0.2456, 0.25, 0.2621], ["Ga", 0.0044, 0.5, 0.2621], ["Ga", 0.2456, 0.75, 0.2621], ["Ga", 0.5044, 0.0, 0.2621], ["Ga", 0.7456, 0.25, 0.2621], ["Ga", 0.5044, 0.5, 0.2621], ["Ga", 0.7456, 0.75, 0.2621], ["P", 0.125, 0.375, 0.2184], ["As", 0.375, 0.125, 0.2184], ["P", 0.125, 0.875, 0.2184], ["As", 0.375, 0.625, 0.2184], ["P", 0.625, 0.375, 0.2184], ["As", 0.875, 0.125, 0.2184], ["P", 0.625, 0.875, 0.2184], ["As", 0.875, 0.625, 0.2184], ["Ga", 0.0044, 0.25, 0.1747], ["Ga", 0.2456, 0.0, 0.1747], ["Ga", 0.0044, 0.75, 0.1747], ["Ga", 0.2456, 0.5, 0.1747], ["Ga", 0.5044, 0.25, 0.1747], ["Ga", 0.7456, 0.0, 0.1747], ["Ga", 0.5044, 0.75, 0.1747], ["Ga", 0.7456, 0.5, 0.1747], ["P", 0.125, 0.125, 0.131], ["As", 0.375, 0.375, 0.131], ["P", 0.125, 0.625, 0.131], ["As", 0.375, 0.875, 0.131], ["P", 0.625, 0.125, 0.131], ["As", 0.875, 0.375, 0.131], ["P", 0.625, 0.625, 0.131], ["As", 0.875, 0.875, 0.131], ["Ga", 0.0072, 0.0021, 0.0852], ["Ga", 0.2468, 0.2466, 0.0875], ["Ga", 0.0017, 0.5067, 0.0879], ["Ga", 0.2397, 0.7524, 0.0877], ["Ga", 0.5023, 0.0035, 0.0875], ["Ga", 0.7457, 0.2478, 0.0844], ["Ga", 0.5076, 0.4969, 0.0848], ["Ga", 0.7444, 0.7463, 0.0898], ["P", 0.1204, 0.3739, 0.0469], ["As", 0.3749, 0.1256, 0.0405], ["P", 0.123, 0.8727, 0.0388], ["As", 0.3777, 0.6376, 0.0459], ["P", 0.6228, 0.3641, 0.0365], ["As", 0.8792, 0.1242, 0.0396], ["P", 0.624, 0.8689, 0.0487], ["As", 0.8651, 0.6259, 0.0438], ["Ga", 0.9776, 0.2879, 0.0], ["Ga", 0.2713, 0.9781, 0.9971], ["Ga", 0.9655, 0.7714, 0.9995], ["Ga", 0.2668, 0.4804, 0.0119], ["Ga", 0.5266, 0.206, 0.9908], ["Ga", 0.7491, 0.9783, 0.0036], ["Ga", 0.4913, 0.7785, 0.9983], ["Ga", 0.7631, 0.4831, 0.9968], ["O", 0.3147, 0.9939, 0.5631], ["O", 0.0789, 0.5863, 0.7323], ["O", 0.3323, 0.0562, 0.7893], ["O", 0.251, 0.268, 0.533], ["O", 0.0139, 0.1774, 0.8625], ["Zr", 0.5317, 0.983, 0.9266], ["O", 0.6967, 0.424, 0.7058], ["O", 0.4943, 0.8509, 0.7202], ["O", 0.2394, 0.8113, 0.4792], ["O", 0.8564, 0.8745, 0.9691], ["Ta", 0.3579, 0.8641, 0.5136], ["O", 0.8178, 0.8076, 0.6275], ["O", 0.9456, 0.9303, 0.851], ["O", 0.3878, 0.2755, 0.8185], ["O", 0.767, 0.8324, 0.7317], ["O", 0.1621, 0.4854, 0.5599], ["O", 0.0785, 0.2516, 0.955], ["O", 0.2085, 0.0289, 0.9471], ["O", 0.0147, 0.7608, 0.6863], ["Ta", 0.9044, 0.9087, 0.5191], ["O", 0.627, 0.0672, 0.9776], ["O", 0.1128, 0.2156, 0.6841], ["Ta", 0.413, 0.9544, 0.8232], ["Ta", 0.5855, 0.5039, 0.6702], ["O", 0.1204, 0.9684, 0.8048], ["O", 0.4675, 0.7918, 0.7977], ["O", 0.2834, 0.6139, 0.891], ["O", 0.6218, 0.7085, 0.5627], ["Ta", 0.8037, 0.3316, 0.6145], ["Ta", 0.1497, 0.6341, 0.6751], ["O", 0.9286, 0.5791, 0.5444], ["O", 0.4139, 0.0026, 0.4859], ["O", 0.0251, 0.9387, 0.4831], ["O", 0.8541, 0.2207, 0.6539], ["O", 0.7794, 0.7569, 0.8932], ["Zr", 0.2747, 0.2412, 0.7732], ["O", 0.7153, 0.9965, 0.9016], ["O", 0.771, 0.2766, 0.4954], ["O", 0.6611, 0.4186, 0.624], ["O", 0.278, 0.8385, 0.8415], ["O", 0.5308, 0.5913, 0.882], ["Ta", 0.1111, 0.1339, 0.9179], ["O", 0.4829, 0.7652, 0.4996], ["O", 0.7274, 0.215, 0.5782], ["O", 0.2439, 0.2096, 0.8855], ["O", 0.5722, 0.9985, 0.8082], ["O", 0.8064, 0.8039, 0.4894], ["Zr", 0.634, 0.814, 0.613], ["Ta", 0.8557, 0.9156, 0.9049], ["O", 0.3965, 0.4158, 0.9795], ["O", 0.4767, 0.6497, 0.9556], ["O", 0.5003, 0.1914, 0.547], ["O", 0.6211, 0.9737, 0.5594], ["O", 0.1536, 0.9069, 0.6294], ["Zr", 0.9081, 0.7167, 0.7385], ["O", 0.659, 0.9565, 0.662], ["O", 0.9524, 0.0042, 0.6628], ["O", 0.7044, 0.4945, 0.5289], ["Ta", 0.8477, 0.4192, 0.5132], ["O", 0.0731, 0.7561, 0.8865], ["O", 0.1447, 0.5673, 0.465], ["Zr", 0.287, 0.3189, 0.6751], ["Ta", 0.9915, 0.0775, 0.8079], ["O", 0.6276, 0.113, 0.4706], ["Ta", 0.0948, 0.8141, 0.8305], ["O", 0.975, 0.8783, 0.572], ["O", 0.8732, 0.3848, 0.9746], ["O", 0.5437, 0.5965, 0.7256], ["O", 0.4737, 0.1711, 0.9351], ["Ta", 0.4173, 0.2297, 0.876], ["O", 0.6033, 0.6602, 0.6481], ["O", 0.4064, 0.9048, 0.9719], ["O", 0.46, 0.8763, 0.6237], ["Ta", 0.5879, 0.6198, 0.5125], ["O", 0.3028, 0.7603, 0.5612], ["Ta", 0.2114, 0.5438, 0.7714], ["Ta", 0.012, 0.5254, 0.5889], ["O", 0.1666, 0.4785, 0.6574], ["O", 0.1538, 0.6617, 0.811], ["O", 0.0981, 0.2111, 0.7922], ["O", 0.9196, 0.3571, 0.567], ["O", 0.5837, 0.2001, 0.8534], ["O", 0.4169, 0.042, 0.8749], ["O", 0.6766, 0.3116, 0.7821], ["Ta", 0.9659, 0.1552, 0.6954], ["O", 0.8784, 0.4773, 0.4604], ["O", 0.0196, 0.6626, 0.9596], ["O", 0.461, 0.513, 0.5001], ["O", 0.973, 0.0307, 0.9243], ["O", 0.827, 0.5678, 0.7535], ["O", 0.9055, 0.2953, 0.7279], ["Ta", 0.9776, 0.8597, 0.6331], ["O", 0.6521, 0.6343, 0.4594], ["O", 0.959, 0.0667, 0.7483], ["O", 0.2239, 0.5352, 0.9565], ["O", 0.9734, 0.7799, 0.7893], ["Ta", 0.3453, 0.1649, 0.5649], ["O", 0.9066, 0.4676, 0.6327], ["Ta", 0.8004, 0.398, 0.7547], ["O", 0.6626, 0.0909, 0.7425], ["Ta", 0.6438, 0.9389, 0.7173], ["O", 0.4354, 0.431, 0.6675], ["O", 0.4306, 0.3878, 0.8966], ["O", 0.8176, 0.1123, 0.8165], ["Ta", 0.3016, 0.8404, 0.6117], ["O", 0.6156, 0.8259, 0.9547], ["O", 0.7062, 0.5769, 0.9517], ["Ta", 0.11, 0.6075, 0.9155], ["Zr", 0.4064, 0.6919, 0.8501], ["O", 0.3244, 0.2235, 0.6185], ["O", 0.309, 0.3684, 0.4601], ["O", 0.1475, 0.138, 0.453], ["Ta", 0.189, 0.4168, 0.506], ["O", 0.043, 0.3616, 0.496], ["O", 0.2846, 0.7051, 0.6475], ["O", 0.0568, 0.6681, 0.6193], ["O", 0.3447, 0.2053, 0.7165], ["Ta", 0.4375, 0.7047, 0.7449], ["Ta", 0.6616, 0.115, 0.5353], ["Ta", 0.6618, 0.1494, 0.8034], ["O", 0.902, 0.3917, 0.8072], ["O", 0.2806, 0.6682, 0.7238], ["Ta", 0.6375, 0.6911, 0.9179], ["O", 0.2559, 0.4056, 0.7363], ["Ta", 0.3921, 0.5177, 0.9322], ["Zr", 0.0379, 0.351, 0.8405], ["O", 0.1817, 0.4208, 0.8114], ["O", 0.5015, 0.8254, 0.8809], ["O", 0.0412, 0.4797, 0.8878], ["O", 0.3747, 0.5902, 0.7918], ["O", 0.8245, 0.0525, 0.5217]]}, "definitions": "The barrier for holes is the channel's valence edge less the insulator's, and that for electrons is the insulator's conduction edge less the channel's. By our own rule, the glass's valence edge passes over one filled level for every 20 anions, which in oxides usually puts it 0.2 to 0.7 eV under the highest, and with nitrogen can put it further. Its conduction edge passes over up to as many empty levels that are spread over fewer than ten atoms.", "run_times": ["r²SCAN and HSE06 on the channel's crystal in our DFT code (8 atoms): 49 s on 16 vCPUs (AMD EPYC).", "melt, quench and vibrations of the glass with PET-MAD, 6 runs (102 atoms): 1,715 to 2,335 s each on 4 vCPUs (AMD EPYC).", "r²SCAN relaxation of the glass in our DFT code, 6 runs (102 atoms): 155 to 706 s each on 16 vCPUs (AMD EPYC, Intel Xeon).", "levels of the glass in our DFT code, once with HSE06 and twice with dielectric-dependent PBE0, 6 runs (102 atoms): 249 to 494 s each on 16 vCPUs (AMD EPYC, Intel Xeon).", "melt and quench of the insulator on the channel with PET-MAD, 10 runs (219 atoms): 497 to 1,526 s each on 16 vCPUs (AMD EPYC, Intel Xeon).", "r²SCAN relaxation of the stack in our DFT code, 10 runs (219 atoms): 157 to 422 s each on 16 vCPUs (AMD EPYC, Intel Xeon)."]}